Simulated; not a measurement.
{"formula": "CuNiRhO4", "space_group": "Imma", "property": "band gap", "method": {"name": "HSE06, without phonons or spin–orbit coupling", "program": "dft", "known_error": "In our tests HSE06 and r²SCAN disagreed on which magnets are half-metals, as on Co₂MnSi and Co₂FeSi, and we have no test of one spin's gap against measurement."}, "notes": ["HSE06 exaggerates a metal's splitting of the spins, and can make a half-metal of one that really has no such gap, or no moments.", "The calculation keeps the crystal's symmetry, so it could miss a gap that needs orbitals or charges to order, or atoms to pair.", "Spin–orbit coupling, which is left out, can open a gap in a partly filled 4d or 5d shell.", "An atomic sphere holds only a third to three quarters of a 4d or 5d ion's spin.", "The remaining notes are on the crystal's structure and ground state.", "r²SCAN binds monovalent Cu in oxides too weakly against divalent Cu and the metal, by about 0.1 eV for each Cu atom in our test against measurement. So it makes Cu₂O unstable against CuO and Cu, though the real one is stable.", "r²SCAN+U can choose the wrong magnetic order, or give one to a crystal that really has none."], "caution": "The crystal's structure or ground state is in some doubt; see the notes after the results.", "structure": {"cell": {"a": 5.863, "b": 5.952, "c": 8.391}, "sites": [["Cu", "4e", 0, 0.25, 0.635], ["Ni", "4c", 0.25, 0.25, 0.25], ["Rh", "4a", 0, 0, 0], ["O", "8h", 0, 0.0218, 0.2372], ["O", "8i", 0.2298, 0.25, 0.0038]], "relaxed_in": "r²SCAN+U (U = 2.4 eV on Ni)", "starting_structure": "a calculated one from the Alexandria database"}, "values": {"band_gap_eV": 0.0, "gap_of_one_spin_eV": 3.32, "sizes_of_the_largest_moments_within_atomic_spheres_μB": {"Ni": 1.56, "Cu": 0.75, "Rh": 0.47}}, "ground_state": {"method": "r²SCAN+U", "program": "dft", "energy_above_hull_meV_per_atom": 51, "band_gap_eV": 0.0, "magnetic_order": "ferrimagnetic"}, "notes_on_the_results": {"notes": ["It is a half-metal in HSE06: the spin of the positive moments has a gap of 3.32 eV, with the Fermi level about 1.1 eV above the gap's lower edge.", "In r²SCAN+U it is a half-metal too.", "The remaining notes are on the crystal's structure and ground state.", "The crystal comes out as a metal with its U, which suits insulators: a U favours moments, and an order of charges or orbitals that would open a gap can be missed.", "The ground state leaves out spin–orbit coupling, which is strong on Rh, and can change or remove the moments, and with them the order and any gap."]}, "run_times": {"this_property": ["HSE06 single point with band energies, 2 runs (14 atoms, 5×5×5 k-mesh, bands at 12 k-points, spin-polarised): 1.9 to 2.0 min each on 16 vCPUs (AMD EPYC).", "PBEsol+U single point, 6 runs (14 atoms, 16 k-points, spin-polarised): 5 to 8 s each on 4 vCPUs (AMD EPYC), summing to 41 s.", "PBEsol+U search for the lowest filling of the orbitals (14 atoms, 16 k-points, spin-polarised, light settings): 12 s on 4 vCPUs (AMD EPYC).", "Together these used 66 vCPU-minutes."]}}